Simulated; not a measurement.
{"formula": "ScAuGe", "space_group": "F-43m", "property": "large polarons", "method": {"name": "r²SCAN, by Fröhlich's model and Feynman's solution of it, from the band masses, the Born charges and the vibrations at Γ", "program": "dft", "known_error": "In our tests on six simple semiconductors and halides, the electrons' coupling lay within 20% of the value that follows from measurements in five (listed by Devreese, arXiv:cond-mat/0004497) and was half of it in CuCl (whose measured phonon we took from memory), and holes, edges of d or f bands and compounds of Pb, Bi or Po weren't tested."}, "notes": ["Spin–orbit coupling is left out. Where an edge is made of the levels of Au, other than s levels, it can change that carrier's mass severalfold, and the other values change with the mass.", "Masses are in electron masses, at the polar phonons' energy from each band edge, and α is the Fröhlich coupling. The model leaves out short-range forces, which can trap a carrier whatever its α.", "The remaining notes are on the crystal's structure and ground state.", "In an intermetallic compound, boride, carbide or silicide of a transition metal, the gap in r²SCAN can be too wide as well as too narrow.", "With spin–orbit coupling a gap in r²SCAN is usually too narrow, so it needn't be nearer the real one than the gap without."], "caution": "Some of these results are doubtful; see the notes after them.", "structure": {"cell": {"a": 6.234}, "sites": [["Sc", "4a", 0, 0, 0], ["Au", "4c", 0.25, 0.25, 0.25], ["Ge", "4b", 0.5, 0.5, 0.5]], "relaxed_in": "r²SCAN", "starting_structure": "a calculated one from the Materials Project"}, "values": {"electron_frohlich_coupling": 0.059, "electron_polaron_binding_meV": 1.6, "electron_polaron_mass_m_e": 0.66, "hole_frohlich_coupling": 0.048, "hole_polaron_binding_meV": 1.3, "hole_polaron_mass_m_e": 0.49, "mean_longitudinal_polar_phonon_meV": 27}, "ground_state": {"method": "r²SCAN", "program": "dft", "energy_above_hull_meV_per_atom": 11, "magnetic_order": "none"}, "notes_on_the_results": {"notes": ["ε∞ is 19.45 and ε₀ is 20.7, and 1/ε∞ − 1/ε₀, as a mean over directions, is 0.00300. The longitudinal polar modes that screen most lie between 20 and 29 meV.", "Electrons, at X: the conductivity mass is 0.65, and α uses ⟨√m⟩² = 0.76. Summed over the polar modes, α is 0.06, and with a mean phonon of 27 meV the length √(ħ/2mω) is 13.5 Å. The polaron is bound by 1.6 meV, and its mass is 0.66. With the band's anisotropy, the coupling is taken to add to the polaron's mass as α = 0.07 would in a round band. By direction and band, the masses run from about 0.45 to 3.1 or more, so one mass stands for them only roughly.", "Holes, at Γ: the conductivity mass is 0.49, and α uses ⟨√m⟩² = 0.50, over 3 bands. Summed over the polar modes, α is 0.05, and with a mean phonon of 27 meV the length √(ħ/2mω) is 16.6 Å. The polaron is bound by 1.3 meV, and its mass is 0.49. With the band's anisotropy, the coupling is taken to add to the polaron's mass as α = 0.05 would in a round band. By direction and band, the masses run from about 0.088 to 2.6 or more, so one mass stands for them only roughly.", "With so narrow a calculated gap, ε∞ and a light band's mass can be far off, and the polarons' values with them.", "The remaining notes are on the crystal's structure and ground state.", "The crystal lies 11 meV per atom above another structure of this formula, a measured one (COD 1510169) in space group P6_3mc."]}, "run_times": {"this_property": ["r²SCAN DFPT Γ-point phonons, permittivity and Born charges with their ground state (3 atoms, 7×7×7 k-mesh, further k-points of its own for the field's response): 36 s on 4 vCPUs (Intel Xeon).", "r²SCAN single point with band energies, 2 runs (3 atoms, 7×7×7 k-mesh): 7 s (bands at 56 k-points) and 7 s (bands at 49 k-points) on 4 vCPUs (Intel Xeon).", "Together these used 3.3 vCPU-minutes."]}}